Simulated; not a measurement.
{"formula": "Cs2BaPb4", "space_group": "Cmcm", "property": "plasma frequency and Fermi velocity", "method": {"name": "r²SCAN", "program": "The DFT code and BoltzTraP2 26.3.1", "known_error": "In our tests on 28 metals, its plasma frequencies missed the measured ones by 13% in the median and were mostly too high, most of all in the magnets Fe and FeSn, at 1.7 and 2.6 times the measured."}, "caution": "Some of these results are doubtful; see the notes after them.", "values": {"plasma_frequency_eV": null, "rms_fermi_velocity_1e5_m_per_s": null, "resistivity_times_mean_free_path_1e-16_ohm_m2": null}, "structure": {"cell": {"a": 20.684, "b": 9.363, "c": 6.755}, "sites": [["Cs", "8g", 0.1845, 0.1203, 0.25], ["Ba", "4c", 0, 0.3537, 0.25], ["Pb", "8e", 0.3495, 0, 0], ["Pb", "8g", 0.0763, 0.7327, 0.25]], "relaxed_in": "r²SCAN", "starting_structure": "a calculated one from the Alexandria database"}, "ground_state": {"method": "r²SCAN", "program": "dft", "energy_above_hull_meV_per_atom": 52, "magnetic_order": "none"}, "notes_on_the_results": {"notes": ["The sums over the Fermi surface are at 300 K, without spin–orbit coupling. The plasma frequency is Drude's, unscreened. All electrons are taken to have one mean free path λ, which isn't calculated. Correlations that make electrons heavier are left out. The figures below failed a check, so they are only a guide, and aren't given as values.", "The plasma frequency is 3.53 eV along c, 0.62 along b and 0.42 along a, with a root mean square of 2.08. The root-mean-square velocity is 5.61 × 10⁵ m/s. On their own k-mesh, these sums have 0.25 states per eV and atom at the Fermi level.", "The resistivity times λ is 36.9 × 10⁻¹⁶ Ω m² along c, 264 along b and 451 along a, with a harmonic mean of 90.6.", "These figures aren't settled: between the two densest k-meshes that were used, the lowest, the middle and the highest plasma frequency differ by 0.00, 0.00 and 0.23 eV, and their root mean square by 6%.", "A check of the slopes at some points suggests that the interpolation makes the plasma frequency about 5% too low.", "The remaining notes are on the crystal's structure and ground state.", "Spin–orbit coupling takes the ground state's density of states at the Fermi level from 0.26 to 0.20 per eV per atom."]}, "run_times": {"this_property": ["r²SCAN single point with band energies, 25 runs (14 atoms, 80 k-points): from 25 s (bands at 30 k-points) to 6.6 min (bands at 1,896 k-points) on 16 vCPUs (Intel Xeon), summing to 85 min.", "BoltzTraP2, band interpolation and Boltzmann transport, 6 runs (14 atoms, 6 bands): from 3 s (69 irreducible k-points) to 50 s (2,834 irreducible k-points) on 4 vCPUs (AMD EPYC), summing to 70 s.", "BoltzTraP2, band interpolation and Boltzmann transport, 2 runs (14 atoms, 6 bands): 3.2 min (7,584 irreducible k-points) and 16 min (15,540 irreducible k-points) on 32 vCPUs.", "Together these used 33 vCPU-hours."]}}